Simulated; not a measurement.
{"formula": "IrS2", "space_group": "Pnma", "property": "the band gap in the modified Becke–Johnson potential, a semilocal stand-in for a hybrid", "method": {"name": "the mBJ potential, starting from the crystal as relaxed in r²SCAN", "program": "VASP 6.6.1", "run_in": "mBJ", "in_general": "Tran and Blaha's potential (2009) is made for gaps. It is self-consistent on the ground state's structure and magnetic order, without spin–orbit coupling. In our tests against measured gaps, it erred by 0.2 eV without bias for 29 common s–p semiconductors, where r²SCAN was 0.55 too low. mBJ averaged 0.7 too low for wide-gap insulators, 0.4 for empty d shells and 1.3 for copper(I). Open d shells can be far off. VASP gives the potential and its levels, and our own scripts find the band edges.", "caveats": ["The authors of mBJ fitted its two parameters to the measured band gaps of 23 solids, and this crystal may have been among them."]}, "structure": {"cell": {"a": 19.947, "b": 3.58, "c": 5.655}, "sites": [["Ir", "4c", 0.0773, 0.25, 0.0733], ["Ir", "4c", 0.3039, 0.25, 0.0588], ["S", "4c", 0.1236, 0.25, 0.4531], ["S", "4c", 0.2633, 0.25, 0.6793], ["S", "4c", 0.3591, 0.25, 0.4366], ["S", "4c", 0.4914, 0.25, 0.7232]], "relaxed_in": "r²SCAN", "starting_structure": "a measured one from the Crystallography Open Database"}, "values": {"band_gap_in_mBJ_in_eV": 0.8, "excess_of_the_least_direct_gap_over_the_band_gap_in_mBJ_in_eV": 0.09}, "notes_on_the_results": {"notes": ["Band gap in mBJ, by VASP, on the structure that r²SCAN gave: 0.80 eV, indirect, from a point near k = (0.08, 0.15, 0.19) to Γ. The least direct gap is 0.89 eV, at Γ. Here k is in the reciprocal axes of the conventional cell.", "The potential's strength c, which follows from the cell's mean of |∇ρ|/ρ, is 1.26. Becke and Johnson's own potential has c = 1.", "Band gap in r²SCAN itself, by our DFT code in the ground state: 0.63 eV, indirect, from a point near k = (0.08, 0.15, 0.19) to a point near k = (0, 0, 0.1)."]}, "run_times": {"this_calculation": ["VASP, mBJ ground state and band-edge search (24 atoms, 48 k-points): 13 min on 16 vCPUs (AMD EPYC)."]}}